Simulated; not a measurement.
{"formula": "Ag2InGaS4", "space_group": "I-4", "property": "point defect", "of": {"defect": "Yb on Ag's site", "site": ["Ag", "2c", 0, 0.5, 0.25]}, "method": {"name": "r²SCAN supercell at one k-point, searched from several starting structures in PBEsol, corrected for its size, and set against HSE06's band edges", "program": "VASP 6.6.1, with our DFT code for the band edges and the permittivity, and pydefect 0.10.1 for the correction", "known_error": "Levels of a 4f shell weren't checked against measurement, but in r²SCAN Eu's lay 1.1 and 2.9 eV nearer the valence band, in two crystals, than an empirical model of spectra puts them; formation energies were 0.5 eV off for Schottky and Frenkel pairs, nearly all in halides, and a like calculation of neutral oxygen vacancies was 0.8 eV off."}, "notes": ["Only the nearest neighbours are listed, so longer bonds may be left out.", "The remaining notes are on the crystal's structure and ground state.", "r²SCAN puts Cu's and Ag's filled d levels too high, so such a compound's gap is typically 0.6 to 1.1 eV too narrow, and can close."], "caution": "Some of these results are doubtful; see the notes after them.", "structure": {"cell": {"a": 5.823, "c": 10.873}, "sites": [["Ag", "2a", 0, 0, 0], ["Ag", "2c", 0, 0.5, 0.25], ["In", "2b", 0, 0, 0.5], ["Ga", "2d", 0, 0.5, 0.75], ["S", "8g", 0.2244, 0.2653, 0.6316]], "relaxed_in": "r²SCAN", "starting_structure": "a calculated one from the Materials Project"}, "values": {"stable_charges": null, "transition_levels": null, "formation_energy_with_fermi_level_at_valence_band_top_eV": null, "formation_energy_with_fermi_level_in_mid_gap_eV": null}, "ground_state": {"method": "r²SCAN", "program": "our DFT code", "energy_above_hull_meV_per_atom": 0, "magnetic_order": "none"}, "notes_on_the_results": {"notes": ["Charges from +2 to −1 were calculated, in a supercell of 48 atoms whose images lie 10.7 Å apart. There, at one mean-value k-point, away from Γ, VASP relaxed 15 defect structures with PBEsol, and then, with r²SCAN, the best at each charge that the defect held. A relaxation stops, often at its first step in the second functional, once it is predicted to gain under 4 meV more in the first or 8 meV in the second, and that gain is counted. One that runs out of steps may have up to 50 meV left. The size correction (after Kumagai and Oba) uses a static permittivity of 9.3 to 9.5 by axis. Of two sites it is on the one that is lowest at a charge of +1, by 0.03 eV in PBEsol. Its other charges were started only there, and on another site its levels may differ.", "The band edges are HSE06's, by our DFT code, 1.8 eV apart. Aligned by the mean electrostatic potential, HSE06's valence-band top lies 0.48 eV below r²SCAN's, and its conduction-band bottom 0.20 eV above r²SCAN's, whose gap is 1.15 eV with the supercell's settings. Unless it is said below, a deep level stays put while those edges move, so its depth changes by that edge's shift.", "The defect's levels aren't settled, since at a charge of −1 a run didn't finish or didn't settle.", "The study goes on without counting those runs of the defect, so none of the numbers below is settled. That leaves no calculated state at a charge of −1, though one there may be stable. It may lie far lower, so any formation energy below may be far too high, and any charge beyond those that were calculated is a guess. As the Fermi level rises through the gap, the defect's charge goes from +1 to 0. (+1/0) isn't settled: at a charge of 0, not every starting structure settled in the search for a distortion that traps its electron. It isn't known whether the defect can turn negative.", "At a charge of +1, it has 4 S at 2.67 Å, where Ag had 4 S at 2.57 Å.", "Formation energy, not settled: 0.83 eV with the Fermi level in mid-gap (−0.09 eV at the valence-band top and 1.72 eV or less at the conduction-band bottom), under the conditions of growth that favour the defect most, with chemical potentials, counted from the elements at 0 K, of −4.27 eV for Yb and 0.00 eV for Ag, in equilibrium with elemental Ag, solid AgInS₂ from the Materials Project, solid Yb₈S₁₁ (structure by analogy) and solid AgIn₅S₈ from the Materials Project. Where the energy is below zero, the defect would form until it had moved the Fermi level.", "At a charge of 0 at least one starting structure didn't settle, or rearranged the whole cell, and is left out. Where Yb has a partly filled d or f shell, its levels are less sure, since r²SCAN misplaces such a shell. Spin–orbit coupling is left out, though it is strong in the f shell of Yb. At a charge of −1 the extra electrons spread widely from each of the search's usual starting structures that settled in PBEsol, whose conduction band lies too low. So four distorted starting structures were relaxed again at a k-point where that band lies 0.54 eV higher. The lowest structure that kept those electrons localised was relaxed in r²SCAN at the usual k-point, but gave no such state there. A DX centre isn't ruled out.", "These further numbers aren't settled. With a calculated band mass of 0.17 free-electron masses, a hydrogen-like model would bind the electron at a charge of 0 by roughly 0.027 eV."]}, "run_times": {"this_property": ["Our DFT code, r²SCAN single point (8 atoms, 4×4×4 k-mesh): 6 s on 4 vCPUs (AMD EPYC).", "Our DFT code, HSE06 single point (8 atoms, 75 k-points): 30 s on 16 vCPUs (AMD EPYC).", "Our DFT code, r²SCAN single point with band energies (8 atoms, 5×5×5 k-mesh, bands at 4 k-points): 7 s on 4 vCPUs (AMD EPYC).", "Our DFT code, r²SCAN DFPT Γ-point phonons, permittivity and Born charges with their ground state (8 atoms, 128 k-points, 9×9×9 k-mesh for the density and further k-points of its own for the field's response): 80 s on 16 vCPUs (AMD EPYC).", "pydefect, finite-size charge corrections, 15 runs: 2 to 3 s each on 4 vCPUs, summing to 36 s.", "Its runs, timed or not, include those on the perfect crystal, and any on an element, but not those behind its hull of competing phases."]}}